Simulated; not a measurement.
{"formula": "Fe2CoPd5", "space_group": "Pbam", "property": "magnetic ground state among collinear orders", "method": {"name": "r²SCAN", "program": "dft", "known_error": "On metals of V to Ni other than oxides and halides in our tests, it told rightly whether a magnet has a net moment or is an antiferromagnet in 82 of 96, made strong magnets' net moments 14% too large on average, and gave moments to 13 of 22 that have no magnetic order. Its competing phases and elements may have used any of our builds. Put on one zero, their energies agreed within 0.13 meV per atom in nine of ten, but about one magnetic run in fifty ended in another state."}, "notes": ["The moments are spins alone, and a site's is that within a sphere whose radius is about 0.4 of its atom's shortest bond.", "A label such as Pd1 counts that element's sites, in the structure's order.", "Moments that are too large can reverse the polarisation's sign, as they do in iron.", "r²SCAN puts the magnetic metals Cr, Fe and Co too low in energy beside many of their compounds, so one that has been made can seem unstable, most of all where that element is among its competing phases.", "In our tests r²SCAN made most magnetic metals' net moments too large, a few by over half. A weak moment can be several times too large, and even a large one may not be real."], "caution": "Some of these results are doubtful; see the notes after them.", "values": {"magnetic_order": "ferromagnetic", "kind_of_order_is_decided_in_this_method": true, "net_moment_μB_per_formula_unit": 10.32, "magnetisation_T": 1.08, "site_moments_μB": {"Fe": 3.45, "Co": 2.13, "Pd1": 0.34, "Pd2": 0.37, "Pd3": 0.34}, "spin_polarisation_at_fermi_level_percent": -48, "list_of_orders": [{"order": "parallel spins", "energy_meV_per_magnetic_atom": 0}, {"order": "spins opposed in none of the Co–Fe pairs at 2.68 Å, none of the Fe–Fe pairs at 3.78 Å and all at 3.87 Å", "energy_meV_per_magnetic_atom": 53}, {"order": "spins opposed in none of the Co–Fe pairs at 2.68 Å, all of the Fe–Fe pairs at 3.78 Å and half at 3.87 Å", "energy_meV_per_magnetic_atom": 53}, {"order": "Co opposed to Fe (spins opposed in all of the Co–Fe pairs at 2.68 Å, none of the Fe–Fe pairs at 3.78 Å and none at 3.87 Å) (1.6 μB on Co)", "energy_meV_per_magnetic_atom": 190}]}, "structure": {"cell": {"a": 5.4, "b": 10.804, "c": 3.81}, "sites": [["Fe", "4g", 0.2485, 0.1217, 0], ["Co", "2b", 0, 0, 0.5], ["Pd", "2d", 0, 0.5, 0.5], ["Pd", "4g", 0.2378, 0.8801, 0], ["Pd", "4h", 0.0131, 0.2455, 0.5]], "relaxed_in": "r²SCAN", "starting_structure": "a calculated one from the Alexandria database"}, "ground_state": {"method": "r²SCAN", "program": "dft", "energy_above_hull_meV_per_atom": 36}, "notes_on_the_results": {"notes": ["By their coarse meshes of k-points, the list's energies can be several meV off.", "The polarisation is averaged over about 0.1 eV, and is negative since it favours the minority spin.", "This is the lowest state found from 20 collinear starts. The list's distances and energies, per Fe or Co atom, are from rougher runs with fewer k-points, on the structure relaxed from parallel spins. With the two compared states relaxed and with the full k-points, the best other state (spins opposed in none of the Co–Fe pairs at 2.68 Å, all of Fe–Fe at 3.78 Å and half at 3.87 Å) lies 41 meV per Fe or Co atom higher. The list leaves out further states, from +128 up."]}}